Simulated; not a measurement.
{"formula": "SrPdScSe3", "space_group": "Cmcm", "property": "optical response and colour of a metal", "method": {"name": "r²SCAN", "program": "dft", "known_error": "In our tests on 21 metals, its reflectance near 633 nm missed the measured one by 4 percentage points in the median, but by 19 to 28 in copper, TiN and AuAl₂, and in an earlier test by 38 in VN."}, "notes": ["The spectrum is that of independent particles, without local fields or spin–orbit coupling. The free electrons' damping isn't calculated, but taken as 0.1 eV. The transitions between bands are smeared by 0.1 eV, and their lifetimes, which would smooth peaks and dips, are left out.", "A reflectance is a flat surface's at normal incidence, and the colour is that of its mirror reflection in daylight. They and ε are means over polarisations. The film is free-standing and has that mean ε, and the sunlight is AM1.5G. The sphere is far smaller than the wavelength, and a value for a range is a mean over photon energy.", "The lowest plasmon is taken as the first energy at which ε₁ rises through zero with an ε₂ under 2, or under 5 if that zero is sharp. The strongest peak of energy loss can lie far higher."], "structure": {"cell": {"a": 3.94, "b": 13.885, "c": 10.134}, "sites": [["Sr", "4c", 0, 0.2408, 0.25], ["Pd", "4c", 0, 0.5255, 0.25], ["Sc", "4a", 0, 0, 0], ["Se", "4c", 0, 0.9166, 0.25], ["Se", "8f", 0, 0.364, 0.5506]], "relaxed_in": "r²SCAN", "starting_structure": "a calculated one from the Open Quantum Materials Database"}, "values": {"unscreened_plasma_energy_of_free_electrons_eV": 2.03, "least_unscreened_plasma_energy_over_polarisations_eV": 0.97, "polarisation_of_plasmon_and_onset": "along a", "lowest_plasmon_eV": 1.21, "interband_onset_eV": null, "width_of_clear_window_above_plasmon_eV": 0.0, "reflectance_percent": {"450 nm": 28, "550 nm": 35, "633 nm": 29, "650 nm": 28}, "permittivity_at_633_nm": {"ε1": 9.5, "ε2": 4.2}, "interband_ε2": {"0.5 eV": 11, "0.75 eV": 9.1, "1 eV": 6.0, "1.25 eV": 1.9, "1.5 eV": 2.2, "2 eV": 4.4, "3 eV": 5.1, "5 eV": 5.6}, "colour_CIELAB": {"L*": 64, "a*": -11, "b*": 5, "C*": 12}, "sunlight_absorbed_by_an_opaque_piece_percent": 70, "daylight_through_a_10_nm_film_percent": 47, "width_of_hyperbolic_range_eV": 0.0, "absorption_of_a_small_sphere_in_water_um2_per_um3": {"400 to 700 nm": 12, "700 to 1350 nm": 7.1}, "mean_interband_ε2_from_800_to_2500_nm": 5.5}, "ground_state": {"method": "r²SCAN", "program": "dft", "energy_above_hull_meV_per_atom": 114, "magnetic_order": "none"}, "notes_on_the_results": {"notes": ["The free electrons' plasma energy is 2.03 eV (2.4 along a, 1.0 along b and 2.3 along c). The plasmon is given for light polarised along a, where the crystal conducts best. That polarisation's ε₁ first rises through zero at 0.68 eV, but with an ε₂ of 12 that is too damped to count as a plasmon. The lowest zero that is sharp, or has little loss, is the plasmon at 1.21 eV. By axis, the lowest plasmons are: 1.21 eV (a zero at 0.68 eV is too damped) along a, none under 8 eV (a zero at 0.27 eV is too damped) along b and none under 8 eV (a zero at 1.24 eV is too damped) along c.", "Up to 8 eV, the mean ε₂ of the transitions between bands has local peaks of 11 at 2.4 eV and 8.7 at 4.5 eV. For light polarised along a, the ε₂ of the transitions between bands is already over 1 at 0.3 eV, the lowest energy that is looked at, so no onset is given. It is over 1 at the plasmon, so no clear window, in which it would stay under 1, opens there.", "Between 0.5 and 5 eV, a small sphere of it in water absorbs with its most prominent peak at 1.16 eV, where its cross-section for each volume is 15 μm² per μm³ and ε is −1.6 + 4.3i for the polarisation that absorbs most. By 5 eV that cross-section has risen further, to 43. The sphere's plasmon needs ε₁ near −3.5 and a small ε₂.", "From 0.3 eV, the lowest energy that is looked at, to 1.24 eV, ε₁ is negative for one polarisation and positive for another, and that is the widest of several such stretches. But to count as hyperbolic it has to be larger in size than ε₂ in both, and no such range is 0.05 eV wide. Within that stretch it comes nearest at 0.61 eV, where ε is −4.7 + 13i along a, 3.7 + 3.9i along b and −9.3 + 11i along c."]}, "run_times": {"this_property": ["r²SCAN single point with independent-particle optics (12 atoms, 288 k-points, 144-point k-mesh for the optics, 196 bands, k·p interpolation between the k-points): 5.6 min on 4 vCPUs (Intel Xeon)."]}}